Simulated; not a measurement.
{"formula": "Tl4AgF12", "space_group": "I4/mmm", "property": "relaxed structure and formation energy", "method": {"name": "r²SCAN", "program": "our DFT code", "known_error": "On oxides and halides in our tests, it missed measured formation enthalpies by 0.07 eV per atom and volumes by 1% on average. Its competing phases and elements may have used any of our builds. Put on one zero, their energies agreed within 0.13 meV per atom in nine of ten, but about one magnetic run in fifty ended in another state."}, "notes": ["The values with spin–orbit coupling rest on a further run, with no atom moved. All the others leave it out. In our tests on six compounds, our DFT code and VASP differed by 0.01 eV per atom on average in the coupling's effect on the formation energy.", "The hull is built from a list of measured and predicted phases of these elements, in the same method. Most of those were relaxed by a learned potential and then loosely by DFT, which in a few left the potential's cell as it was.", "In our tests the cohesive energies of 22 transition metals missed by 0.4 eV per atom on average, and a compound carries its elements' errors in proportion.", "Without spin–orbit coupling, which lowers free atoms of Tl, Pb, Bi and Po, the cohesive energy is too high.", "The states at the Fermi level are averaged over about 0.1 eV.", "A label such as F1 counts that element's sites, in the structure's order.", "The formation energy is relative to hcp Tl, fcc Ag and F₂ molecules.", "Our list of phases has no other structure of this formula, so none was compared."], "caution": "Some of these results are doubtful; see the notes after them.", "structure": {"cell": {"a": 8.586, "c": 8.352}, "sites": [["Tl", "8f", 0.25, 0.25, 0.25], ["Ag", "2a", 0, 0, 0], ["F", "8h", 0.3014, 0.3014, 0], ["F", "16n", 0, 0.2417, 0.1846]], "relaxed_in": "r²SCAN", "before_relaxation": {"source": "a calculated one from the Alexandria database", "space_group": "Immm", "cell": {"a": 8.483, "b": 8.707, "c": 8.723}, "sites": [["Tl", "8k", 0.25, 0.25, 0.25], ["Ag", "2a", 0, 0, 0], ["F", "8l", 0, 0.3021, 0.2998], ["F", "8m", 0.1859, 0, 0.2487], ["F", "8n", 0.1857, 0.2362, 0]]}}, "values": {"formation_energy_eV_per_atom": -1.86, "energy_above_hull_meV_per_atom": 62, "cohesive_energy_eV_per_atom": 3.14, "band_gap_eV": 0.0, "states_at_fermi_level_per_eV_per_atom": 0.07, "unenhanced_sommerfeld_coefficient_mJ_per_K2_per_mol_of_atoms": 0.17, "density_g_per_cm3": 6.22, "volume_Å3_per_atom": 18.11, "magnetic_order": "none", "formation_energy_with_spin_orbit_eV_per_atom": -1.826, "band_gap_with_spin_orbit_eV": 0.0, "states_at_fermi_level_with_spin_orbit_per_eV_per_atom": 0.07, "dimensions_of_bonding": 3, "is_polar": false, "nearest_neighbours_Å": {"Tl–F": 2.18, "Ag–F": 2.59}, "neighbours": {"Tl": "6 F (2 at 2.18 and 4 at 2.22 Å) [TlF₆ octahedron, angles 83 to 97°]", "Ag": "8 F at 2.59 Å [AgF₈ cube]", "F1": "2 Tl at 2.18 Å (147° apart)", "F2": "2 Tl at 2.22 Å (151° apart) and 1 Ag at 2.59 Å"}, "shortest_distances_of_other_pairs_Å": {"Tl–Ag": 3.68}, "lowest_mixture_of_other_formulas": [{"formula": "Tl2F5", "space_group": "P6_3mc", "share_of_atoms": 0.412, "formation_energy_eV_per_atom": -2.025, "structure_is_by_analogy": true}, {"formula": "TlF3", "space_group": "Pnma", "share_of_atoms": 0.353, "formation_energy_eV_per_atom": -2.006, "structure_is_from": "the Materials Project"}, {"formula": "TlAg2F5", "space_group": "Pnma", "share_of_atoms": 0.235, "formation_energy_eV_per_atom": -1.617, "structure_is_from": "Alexandria"}], "energy_above_that_mixture_meV_per_atom": 62}, "notes_on_the_results": {"notes": ["DFT reaches this structure both by itself and after a learned potential has taken the relaxation's first steps. No distortion of lower symmetry was looked for, except any that an order of spins or orbitals brings, so the crystal may be unstable against one.", "The crystal's relaxation began in space group Immm with 17 atoms in the primitive cell, and ended within 0.03 Å of the higher symmetry of space group I4/mmm.", "Through its 6 F, Tl shares edges with 2 Ag, and corners with 6 Tl (Tl–F–Tl 147 to 151°). Through its 8 F, Ag shares edges with 8 Tl.", "The relaxed crystal is itself among the listed phases, one from Alexandria.", "No lower state came from starting with parallel spins.", "In our runs, under 1% of the halogen-rich crystals that began from a measured structure were metals without moments. So the real crystal may distort, split its valences or take moments, and have a gap, though HSE06 seldom opened one in such a metal's own structure."]}, "run_times": {"relaxation_and_ground_state": ["The learned potential PET-MAD, first guess at the structure, which DFT may not use (17 atoms): 11 s on 4 vCPUs (Intel Xeon).", "Our DFT code, r²SCAN single point, 5 runs (17 atoms): from 11 s (4×4×4 k-mesh, light settings) to 19 s (4×4×4 k-mesh, spin-polarised, light settings) on 4 vCPUs (Intel Xeon), summing to 84 s.", "Our DFT code, r²SCAN relaxation, 4 runs (17 atoms): from 5 s (45 k-points, 5 steps) to 15 s (5×5×5 k-mesh, 7 steps) on 16 vCPUs, summing to 40 s.", "Our DFT code, r²SCAN single point with band energies (17 atoms, 192 k-points, bands at 158 k-points): 17 s on 16 vCPUs (Intel Xeon).", "Our DFT code, r²SCAN single point with density of states (17 atoms, 4×4×4 k-mesh, 8×8×8 k-mesh for the density of states): 8 s on 16 vCPUs (AMD EPYC).", "Our DFT code, r²SCAN+SOC single point with density of states (17 atoms, 4×4×4 k-mesh, 8×8×8 k-mesh for the density of states): 50 s on 16 vCPUs (Intel Xeon).", "Together these used 37 vCPU-minutes."]}}